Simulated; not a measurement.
{"formula": "C12H13N3O6", "space_group": "P2_1", "property": "electric field gradients and quadrupole couplings", "method": {"name": "r²SCAN+rVV10", "program": "dft", "known_error": "In our tests on 74 crystals, 83 quadrupole couplings of various elements lay typically 10% from the measured ones, and within 25% four times in five, though small ones can be far off."}, "notes": ["The gradients are for atoms at rest. Vzz is the tensor's principal value of largest size. A coupling is the size of eQVzz/h, for the isotope's tabulated quadrupole moment Q (Stone, IAEA, INDC(NDS)-0833, 2021). A site's number counts its element's sites in the structure's order.", "Our tests had no ²H, and no ¹⁴N in a molecule. Where water or a CH₃, NH₃ or NH₄ group turns, a measured coupling is an average, and can be far smaller.", "The remaining notes are on the crystal's structure and ground state.", "In a crystal of molecules, the gap in r²SCAN+rVV10 was typically 35 to 45% narrower than by G₀W₀ in our tests."], "caution": "Some of these results are doubtful; see the notes after them.", "values": {"sites": {"C1": {"Vzz_1e21_V_per_m2": 3.13, "asymmetry": 0.21}, "C2": {"Vzz_1e21_V_per_m2": 3.75, "asymmetry": 0.26}, "C3": {"Vzz_1e21_V_per_m2": -2.52, "asymmetry": 0.15}, "C4": {"Vzz_1e21_V_per_m2": 1.73, "asymmetry": 0.15}, "C5": {"Vzz_1e21_V_per_m2": 2.88, "asymmetry": 0.18}, "C6": {"Vzz_1e21_V_per_m2": 3.08, "asymmetry": 0.45}, "C7": {"Vzz_1e21_V_per_m2": -2.68, "asymmetry": 0.87}, "C8": {"Vzz_1e21_V_per_m2": -1.8, "asymmetry": 0.79}, "C9": {"Vzz_1e21_V_per_m2": 4.5, "asymmetry": 0.08}, "C10": {"Vzz_1e21_V_per_m2": 3.29, "asymmetry": 0.35}, "C11": {"Vzz_1e21_V_per_m2": -3.65, "asymmetry": 0.85}, "C12": {"Vzz_1e21_V_per_m2": 3.42, "asymmetry": 0.51}, "H1": {"Vzz_1e21_V_per_m2": 2.54, "asymmetry": 0.04, "isotope": "2H", "quadrupole_coupling_size_MHz": 0.176, "highest_NQR_line_MHz": 0.134}, "H2": {"Vzz_1e21_V_per_m2": 2.64, "asymmetry": 0.07, "isotope": "2H", "quadrupole_coupling_size_MHz": 0.183, "highest_NQR_line_MHz": 0.14}, "H3": {"Vzz_1e21_V_per_m2": 2.9, "asymmetry": 0.05, "isotope": "2H", "quadrupole_coupling_size_MHz": 0.201, "highest_NQR_line_MHz": 0.153}, "H4": {"Vzz_1e21_V_per_m2": 2.66, "asymmetry": 0.07, "isotope": "2H", "quadrupole_coupling_size_MHz": 0.183, "highest_NQR_line_MHz": 0.141}, "H5": {"Vzz_1e21_V_per_m2": 3.47, "asymmetry": 0.17, "isotope": "2H", "quadrupole_coupling_size_MHz": 0.24, "highest_NQR_line_MHz": 0.19}, "H6": {"Vzz_1e21_V_per_m2": 3.32, "asymmetry": 0.18, "isotope": "2H", "quadrupole_coupling_size_MHz": 0.23, "highest_NQR_line_MHz": 0.182}, "H7": {"Vzz_1e21_V_per_m2": 2.69, "asymmetry": 0.07, "isotope": "2H", "quadrupole_coupling_size_MHz": 0.186, "highest_NQR_line_MHz": 0.142}, "H8": {"Vzz_1e21_V_per_m2": 2.82, "asymmetry": 0.06, "isotope": "2H", "quadrupole_coupling_size_MHz": 0.195, "highest_NQR_line_MHz": 0.149}, "H9": {"Vzz_1e21_V_per_m2": 2.95, "asymmetry": 0.05, "isotope": "2H", "quadrupole_coupling_size_MHz": 0.204, "highest_NQR_line_MHz": 0.155}, "H10": {"Vzz_1e21_V_per_m2": 2.62, "asymmetry": 0.07, "isotope": "2H", "quadrupole_coupling_size_MHz": 0.181, "highest_NQR_line_MHz": 0.139}, "H11": {"Vzz_1e21_V_per_m2": 2.61, "asymmetry": 0.05, "isotope": "2H", "quadrupole_coupling_size_MHz": 0.18, "highest_NQR_line_MHz": 0.138}, "H12": {"Vzz_1e21_V_per_m2": 3.41, "asymmetry": 0.16, "isotope": "2H", "quadrupole_coupling_size_MHz": 0.235, "highest_NQR_line_MHz": 0.186}, "H13": {"Vzz_1e21_V_per_m2": 2.59, "asymmetry": 0.07, "isotope": "2H", "quadrupole_coupling_size_MHz": 0.179, "highest_NQR_line_MHz": 0.137}, "O1": {"Vzz_1e21_V_per_m2": 15.5, "asymmetry": 0.99, "isotope": "17O", "quadrupole_coupling_size_MHz": 9.6, "highest_NQR_line_MHz": 2.54}, "O2": {"Vzz_1e21_V_per_m2": -16.9, "asymmetry": 0.89, "isotope": "17O", "quadrupole_coupling_size_MHz": 10.5, "highest_NQR_line_MHz": 2.82}, "O3": {"Vzz_1e21_V_per_m2": -18.2, "asymmetry": 0.94, "isotope": "17O", "quadrupole_coupling_size_MHz": 11.3, "highest_NQR_line_MHz": 3.01}, "O4": {"Vzz_1e21_V_per_m2": -16.9, "asymmetry": 0.89, "isotope": "17O", "quadrupole_coupling_size_MHz": 10.5, "highest_NQR_line_MHz": 2.82}, "O5": {"Vzz_1e21_V_per_m2": -21.8, "asymmetry": 0.72, "isotope": "17O", "quadrupole_coupling_size_MHz": 13.5, "highest_NQR_line_MHz": 3.73}, "O6": {"Vzz_1e21_V_per_m2": -22.4, "asymmetry": 0.68, "isotope": "17O", "quadrupole_coupling_size_MHz": 13.9, "highest_NQR_line_MHz": 3.87}, "N1": {"Vzz_1e21_V_per_m2": -10.3, "asymmetry": 0.42, "Vzz_axis": "at 37° to its shortest bond (to C)", "isotope": "14N", "quadrupole_coupling_size_MHz": 5.07, "highest_NQR_line_MHz": 4.34}, "N2": {"Vzz_1e21_V_per_m2": -7.98, "asymmetry": 0.41, "Vzz_axis": "at 90° to its shortest bond (to N)", "isotope": "14N", "quadrupole_coupling_size_MHz": 3.94, "highest_NQR_line_MHz": 3.36}, "N3": {"Vzz_1e21_V_per_m2": -2.21, "asymmetry": 0.22, "Vzz_axis": "at 61° to its shortest bond (to O)", "isotope": "14N", "quadrupole_coupling_size_MHz": 1.09, "highest_NQR_line_MHz": 0.88}}}, "structure": {"cell": {"a": 5.747, "b": 9.865, "c": 10.803, "beta": 103.01}, "sites": [["C", "2a", 0.0408, 0, 0.0207], ["C", "2a", 0.0406, 0.7427, 0.6681], ["C", "2a", 0.0816, 0.6562, 0.1953], ["C", "2a", 0.1465, 0.1744, 0.8858], ["C", "2a", 0.1789, 0.4817, 0.0653], ["C", "2a", 0.1747, 0.931, 0.5349], ["C", "2a", 0.2011, 0.0957, 0.9969], ["C", "2a", 0.2555, 0.2766, 0.8262], ["C", "2a", 0.2316, 0.797, 0.6053], ["C", "2a", 0.2457, 0.5599, 0.1739], ["C", "2a", 0.295, 0.772, 0.397], ["C", "2a", 0.3233, 0.9215, 0.4335], ["H", "2a", -0.0136, 0.9334, 0.4852], ["H", "2a", 0.0245, 0.8118, 0.7454], ["H", "2a", 0.0857, 0.9417, 0.1076], ["H", "2a", 0.0958, 0.6437, 0.71], ["H", "2a", 0.1883, 0.1217, 0.5644], ["H", "2a", 0.2541, 0.3132, 0.4454], ["H", "2a", 0.2591, 0.9878, 0.3525], ["H", "2a", 0.3015, 0.4058, 0.0452], ["H", "2a", 0.4303, 0.321, 0.8557], ["H", "2a", 0.4178, 0.5464, 0.2394], ["H", "2a", 0.4009, 0.8054, 0.6763], ["H", "2a", 0.3928, 0.541, 0.524], ["H", "2a", 0.4535, 0.7315, 0.3702], ["O", "2a", 0.1819, 0.2247, 0.4194], ["O", "2a", 0.2327, 0.0416, 0.6181], ["O", "2a", 0.2614, 0.7021, 0.5076], ["O", "2a", 0.4325, 0.4459, 0.5129], ["O", "2a", 0.4668, 0.0483, 0.1864], ["O", "2a", 0.4491, 0.7119, 0.9302], ["N", "2a", 0.1083, 0.3197, 0.7214], ["N", "2a", 0.096, 0.7484, 0.2911], ["N", "2a", 0.4207, 0.1194, 0.0904]], "relaxed_in": "r²SCAN+rVV10", "starting_structure": "a measured one from the Crystallography Open Database"}, "ground_state": {"method": "r²SCAN+rVV10", "program": "dft", "energy_above_hull_meV_per_atom": 354, "magnetic_order": "none"}, "notes_on_the_results": {"notes": ["By Löwdin's projections, N1's p orbital along the axis of Vzz holds 1.55 electrons, and the two across it 1.09 each on average; N2's p orbital along the axis of Vzz holds 1.51 electrons, and the two across it 1.13 each on average; N3's p orbital along the axis of Vzz holds 1.13 electrons, and the two across it 1.06 each on average. These counts move charge from anions to cations, so they compare only between sites with like neighbours, and to about 0.03 electron. In our tests such counts followed large changes of a gradient, but not always those of about 10%.", "Where the asymmetry is near 1, Vzz's sign and axis say little.", "The remaining notes are on the crystal's structure and ground state.", "Its volume ends 7% smaller than in the measured structure from which it began. The calculation leaves out thermal and zero-point expansion."]}, "run_times": {"this_property": ["r²SCAN+rVV10 single point with electric field gradients (68 atoms, 72 k-points): 62 s on 16 vCPUs (Intel Xeon).", "r²SCAN+rVV10 single point (68 atoms, 72 k-points): 58 s on 16 vCPUs (Intel Xeon).", "Together these used 32 vCPU-minutes."]}}